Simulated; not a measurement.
{"formula": "Zr2NbB6", "space_group": "P6/mmm", "property": "optical response and colour of a metal", "method": {"name": "r²SCAN", "program": "dft", "known_error": "In our tests on 21 metals, its reflectance near 633 nm missed the measured one by 4 percentage points in the median, but by 19 to 28 in copper, TiN and AuAl₂, and in an earlier test by 38 in VN."}, "notes": ["The spectrum is that of independent particles, without local fields or spin–orbit coupling. The free electrons' damping isn't calculated, but taken as 0.1 eV. The transitions between bands are smeared by 0.1 eV, and their lifetimes, which would smooth peaks and dips, are left out.", "A reflectance is a flat surface's at normal incidence, and the colour is that of its mirror reflection in daylight. They and ε are means over polarisations. The film is free-standing and has that mean ε, and the sunlight is AM1.5G. The sphere is far smaller than the wavelength, and a value for a range is a mean over photon energy.", "The lowest plasmon is taken as the first energy at which ε₁ rises through zero with an ε₂ under 2, or under 5 if that zero is sharp. The strongest peak of energy loss can lie far higher. Over 8 eV ε₁ often grazes zero, so the plasmon can be many eV wide, and another zero could have counted. Its energy hasn't been tested against measurement."], "values": {"unscreened_plasma_energy_of_free_electrons_eV": 6.56, "polarisation_of_plasmon_and_onset": "none, as they are those of the mean ε", "lowest_plasmon_eV": 21.39, "interband_onset_eV": null, "reflectance_percent": {"450 nm": 48, "550 nm": 47, "633 nm": 48, "650 nm": 47}, "permittivity_at_633_nm": {"ε1": 1.6, "ε2": 15}, "interband_ε2": {"0.5 eV": 32, "0.75 eV": 28, "1 eV": 21, "1.25 eV": 18, "1.5 eV": 13, "2 eV": 15, "3 eV": 14, "5 eV": 9.5}, "colour_CIELAB": {"L*": 74, "a*": 1, "b*": -1, "C*": 1}, "sunlight_absorbed_by_an_opaque_piece_percent": 40, "daylight_through_a_10_nm_film_percent": 29, "width_of_hyperbolic_range_eV": 0.0, "absorption_of_a_small_sphere_in_water_um2_per_um3": {"400 to 700 nm": 16, "700 to 1350 nm": 7.0}, "mean_interband_ε2_from_800_to_2500_nm": 22}, "structure": {"cell": {"a": 5.441, "c": 3.477}, "sites": [["Zr", "2c", "1/3", "2/3", 0], ["Nb", "1a", 0, 0, 0], ["B", "6k", 0.3306, 0, 0.5]], "relaxed_in": "r²SCAN", "starting_structure": "a calculated one from the Alexandria database"}, "ground_state": {"method": "r²SCAN", "program": "dft", "energy_above_hull_meV_per_atom": 7, "magnetic_order": "none"}, "notes_on_the_results": {"notes": ["The free electrons' plasma energy is 6.56 eV (6.6 across c and 6.5 along c). The mean ε₁ first rises through zero at 1.82 eV, but with an ε₂ of 14 that is too damped to count as a plasmon. The lowest zero that is sharp, or has little loss, is the plasmon at 21.39 eV.", "Up to 8 eV, the mean ε₂ of the transitions between bands has a local peak of 16 at 2.6 eV. It is already over 1 at 0.3 eV, the lowest energy that is looked at, so no onset is given. A clear window, in which it stays under 1 just above the plasmon, is looked for only where the plasmon lies under 5 eV.", "At 633 nm, depending on the polarisation, it reflects 47% across c and 49% along c, a contrast of 2 points.", "The absorption of a small sphere of it in water has no strong, clear peak between 0.5 and 5 eV, but rises to 45 μm² per μm³ by 5 eV. The sphere's plasmon needs ε₁ near −3.5 and a small ε₂.", "From 5.35 eV to 6.55 eV, ε₁ is negative for one polarisation and positive for another, and that is the widest of several such stretches. But to count as hyperbolic it has to be larger in size than ε₂ in both, and no such range is 0.05 eV wide. Within that stretch it comes nearest at 5.74 eV, where ε is 1.8 + 9.6i across c and −1.9 + 9.6i along c."]}, "run_times": {"this_property": ["r²SCAN single point with independent-particle optics (9 atoms, 832 k-points, 75 bands, k·p interpolation between the k-points): 51 s on 4 vCPUs (AMD EPYC)."]}}